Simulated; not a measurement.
{"formula": "La2In3Si2", "space_group": "C2/m", "property": "relaxed structure and formation energy", "method": {"name": "r²SCAN", "program": "dft", "known_error": "On alloys and other crystals with few anions or none in our tests, it missed measured formation enthalpies by 0.05 eV per atom and volumes by 1.5% on average. Its competing phases and elements may have used any of our builds. Put on one zero, their energies agreed within 0.13 meV per atom in nine of ten, but about one magnetic run in fifty ended in another state."}, "notes": ["A learned potential took the relaxation's first steps, and DFT finished it. No distortion of lower symmetry was looked for, except any that an order of spins or orbitals brings, so the crystal may be unstable against one.", "The hull is built from a list of measured and predicted phases of these elements, in the same method. Most of those were relaxed by a learned potential and then loosely by DFT, which in a few left the potential's cell as it was.", "The states at the Fermi level are averaged over about 0.1 eV.", "A label such as In1 counts that element's sites, in the structure's order.", "The formation energy is relative to double hcp La, tetragonal In and diamond Si.", "Our list of phases has no other structure of this formula, so none was compared."], "structure": {"cell": {"a": 11.145, "b": 4.447, "c": 7.168, "beta": 101.26}, "sites": [["La", "4i", 0.3771, 0, 0.6713], ["In", "2a", 0, 0, 0], ["In", "4i", 0.3086, 0, 0.1454], ["Si", "4i", 0.0869, 0, 0.6213]], "relaxed_in": "r²SCAN", "before_relaxation": {"source": "a guess, made by putting other elements into a known structure and scaling its cell", "space_group": "C2/m", "cell": {"a": 11.212, "b": 4.427, "c": 7.259, "beta": 101.36}, "sites": [["La", "4i", 0.3798, 0, 0.677], ["In", "2a", 0, 0, 0], ["In", "4i", 0.3058, 0, 0.1342], ["Si", "4i", 0.0931, 0, 0.6403]]}}, "values": {"formation_energy_eV_per_atom": -0.584, "energy_above_hull_meV_per_atom": 60, "cohesive_energy_eV_per_atom": 4.07, "band_gap_eV": 0.0, "states_at_fermi_level_per_eV_per_atom": 0.35, "unenhanced_sommerfeld_coefficient_mJ_per_K2_per_mol_of_atoms": 0.82, "density_g_per_cm3": 6.47, "volume_Å3_per_atom": 24.89, "magnetic_order": "none", "dimensions_of_bonding": 3, "is_polar": false, "nearest_neighbours_Å": {"Si–Si": 2.34, "In–Si": 2.89, "La–Si": 3.14}, "neighbours": {"La": "5 Si (2 at 3.14, 1 at 3.18 and 2 at 3.30 Å), 7 In at 3.33 to 3.70 Å and 3 La (1 at 4.02 and 2 at 4.04 Å)", "In1": "2 Si at 3.05 Å, 4 La at 3.33 Å and 6 In (4 at 3.38 and 2 at 3.39 Å)", "In2": "2 Si at 2.89 Å, 5 In (2 at 3.15, 2 at 3.38 and 1 at 3.39 Å) and 5 La at 3.47 to 3.70 Å", "Si": "1 Si at 2.34 Å, 3 In (2 at 2.89 and 1 at 3.05 Å) and 5 La (2 at 3.14, 1 at 3.18 and 2 at 3.30 Å)"}, "lowest_mixture_of_other_formulas": [{"formula": "LaIn3", "space_group": "P6_3/mmc", "share_of_atoms": 0.571, "formation_energy_eV_per_atom": -0.598, "structure_is_by_analogy": true}, {"formula": "LaSi2", "space_group": "I4_1/amd", "share_of_atoms": 0.429, "formation_energy_eV_per_atom": -0.705, "structure_is_from": "the Materials Project"}], "energy_above_that_mixture_meV_per_atom": 60}, "notes_on_the_results": {"notes": ["No moments survive from a start with parallel spins."]}, "run_times": {"relaxation_and_ground_state": ["The learned potential PET-MAD, first guess at the structure, which DFT may not use (7 atoms): 16 s on 4 vCPUs (AMD EPYC).", "r²SCAN single point, 3 runs (7 atoms): from 9 s (200 k-points, light settings) to 18 s (200 k-points, spin-polarised, light settings) on 4 vCPUs (AMD EPYC), summing to 37 s.", "r²SCAN single point (7 atoms, 576 k-points): 9 s on 16 vCPUs (AMD EPYC).", "r²SCAN relaxation, 2 runs (7 atoms): 11 s (240 k-points, 6 steps) and 14 s (576 k-points, 4 steps) on 16 vCPUs (AMD EPYC).", "r²SCAN single point with band energies (7 atoms, 288 k-points, bands at 369 k-points): 10 s on 16 vCPUs (AMD EPYC).", "Together these used 15 vCPU-minutes."]}}